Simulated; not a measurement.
{"formula": "Tl2MnI2Br2", "space_group": "C2/m", "property": "refractive index and optical absorption", "method": {"name": "r²SCAN+U+rVV10 by independent particles, moved to HSE06's gap, without excitons, local fields, phonons or spin–orbit coupling", "program": "dft", "known_error": "We have no test on magnets, and in our tests on 54 other crystals with direct gaps over 1.2 eV, it missed the refractive index measured below the gap by 3% on average."}, "notes": ["Spin–orbit coupling, which is left out, narrows the band gap by an estimated 0.23 eV, and may move the onsets by as much.", "The onsets share the error of HSE06's gap. In our tests on 44 magnetic insulators of 3d metals, HSE06 missed the measured gap, mostly an edge of absorption, by 0.7 eV on average, and was usually too wide.", "The remaining notes are on the crystal's structure and ground state.", "In our tests on five chlorides and bromides, the gap in r²SCAN with a U was up to 1.5 eV too narrow.", "With spin–orbit coupling a gap in r²SCAN+U+rVV10 is usually too narrow, so it needn't be nearer the real one than the gap without.", "r²SCAN+U+rVV10 can choose the wrong magnetic order, or give one to a crystal that really has none."], "structure": {"cell": {"a": 15.901, "b": 4.323, "c": 8.271, "beta": 120.97}, "sites": [["Tl", "4i", 0.1438, 0, 0.6922], ["Mn", "2a", 0, 0, 0], ["I", "4i", 0.4683, 0, 0.7267], ["Br", "4i", 0.1872, 0, 0.1199]], "relaxed_in": "r²SCAN+U+rVV10 (U = 1.7 eV on Mn)", "starting_structure": "a calculated one from the Alexandria database"}, "values": {"refractive_index_at_long_wavelengths": 2.22, "electronic_permittivity": 4.94, "refractive_index_at_589_nm": 2.34, "refractive_index_at_589_nm_by_polarisation": {"at 20° from a": 2.29, "at 51° from c": 2.36, "along b": 2.37}, "birefringence_at_long_wavelengths": 0.064, "birefringence_at_589_nm": 0.08, "abbe_number": 14, "onset_of_direct_absorption_at_1_per_μm_eV": 3.67, "onset_above_band_gap_eV": 0.34, "onset_of_direct_absorption_at_10_per_μm_eV": 4.1, "direct_absorption_at_589_nm_per_μm": 0, "efficiency_of_an_ideal_solar_cell_0.5_μm_thick_by_direct_absorption_percent": 0.7}, "ground_state": {"method": "r²SCAN+U+rVV10", "program": "dft", "energy_above_hull_meV_per_atom": 56, "magnetic_order": "antiferromagnetic"}, "notes_on_the_results": {"notes": ["Every transition is moved up by 0.43 eV, which makes the least direct gap 3.38 eV, as in HSE06. The band gap in HSE06 is 3.33 eV, and without phonons nothing is absorbed between the two.", "The transition across r²SCAN+U+rVV10's least direct gap is forbidden or nearly so: its Kane energy 2|p|²/m is under 0.01 eV. The first transition at that point whose mean Kane energy is 1 eV or more lies 0.84 eV higher.", "Some polarisation reaches 1 per μm at 3.64 eV, and at 3.74 eV all of them do, a spread of 0.10 eV. The first polarisation lies nearly perpendicular to the bc plane and the last at 44° from b, 85° apart.", "Up to 10 eV, the mean ε₂, smoothed by 0.1 eV, has peaks of 8.6 at 5.1 eV and 3.9 at 9.0 eV.", "In a magnet one shift for all transitions is crude, and those within an ion's own shell, which colour many such crystals, are missing. Local fields would lower the index and the absorption most for light polarised perpendicular to its layers. In our tests on four layered semiconductors, that index less the one within the layers was 0.2 to 0.6 too high, so a large birefringence may be half the real one, and a small one many times too small or of the wrong sign. If p, d or f levels of Tl and I form a band edge, spin–orbit coupling mixes them, which can brighten a weak or forbidden transition, though not one that parity forbids, and can shrink the spread between polarisations."]}, "run_times": {"this_property": ["HSE06 single point with band energies (14 atoms, 18 k-points, bands at 9 k-points, spin-polarised): 86 s on 16 vCPUs (Intel Xeon).", "PBEsol+U single point (14 atoms, 8 k-points, spin-polarised): 11 s on 4 vCPUs (Intel Xeon).", "HSE06 single point (14 atoms, 18 k-points, spin-polarised): 37 s on 16 vCPUs (Intel Xeon).", "r²SCAN+U+rVV10 single point with independent-particle optics (14 atoms, 96 k-points, 48-point k-mesh for the optics, 183 bands, k·p interpolation between the k-points, spin-polarised): 2.8 min on 16 vCPUs (Intel Xeon).", "r²SCAN+U+rVV10 single point with independent-particle optics (14 atoms, 96 k-points, 1 k-point for the optics, 44 empty bands, spin-polarised): 75 s on 16 vCPUs (Intel Xeon).", "Together these used 98 vCPU-minutes."]}}